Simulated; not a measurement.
{"formula": "C14H13N3O3S", "space_group": "P2_1", "property": "Bader charges", "method": {"name": "r²SCAN+rVV10, with Bader's analysis of the density", "program": "our DFT code", "known_error": "In our tests on over 100 crystals, our DFT code's and VASP's mean charges of an element differed by 0.01 e in the median, and by about 0.3 e at most, in perchlorates, where our DFT code's match a calculation with all the electrons."}, "notes": ["Sites are numbered by element in the order of the structure's list, and are given only where an element's atoms differ by 0.05 e or more.", "A Bader charge is not an oxidation state: in a salt it's usually smaller, and in an alloy it also counts how the atoms share the space.", "Our own script averages the atoms' charges, and gives any maximum of the density on a bond between two like atoms of a non-metal or metalloid to those atoms.", "The remaining notes are on the crystal's structure and ground state.", "In a crystal of molecules, the gap in r²SCAN+rVV10 was typically 35 to 45% narrower than by G₀W₀ in our tests."], "structure": {"cell": {"a": 10.815, "b": 5.665, "c": 11.898, "beta": 116.91}, "sites": [["C", "2a", 0.064, -0.0335, 0.1266], ["C", "2a", 0.0645, 0.1435, 0.2079], ["C", "2a", 0.1119, 0.1651, 0.6431], ["C", "2a", 0.1282, 0.1222, 0.5353], ["C", "2a", 0.1676, 0.3146, 0.2505], ["C", "2a", 0.1676, 0.9605, 0.0879], ["C", "2a", 0.1742, 0.0201, 0.7488], ["C", "2a", 0.207, 0.9317, 0.5294], ["C", "2a", 0.2501, 0.8317, 0.7402], ["C", "2a", 0.2701, 0.1328, 0.1285], ["C", "2a", 0.2705, 0.3112, 0.2102], ["C", "2a", 0.2667, 0.7843, 0.6333], ["C", "2a", 0.3538, 0.5686, 0.6523], ["C", "2a", 0.3759, 0.5, 0.2488], ["H", "2a", 0.0182, 0.3358, 0.9075], ["H", "2a", 0.0181, 0.6494, 0.7645], ["H", "2a", 0.0528, 0.3168, 0.6462], ["H", "2a", 0.0802, 0.2416, 0.4559], ["H", "2a", 0.1688, 0.821, 0.0259], ["H", "2a", 0.1662, 0.454, 0.3125], ["H", "2a", 0.1661, 0.0589, 0.8343], ["H", "2a", 0.2215, 0.9001, 0.4462], ["H", "2a", 0.3504, 0.1259, 0.098], ["H", "2a", 0.3911, 0.4822, 0.0858], ["H", "2a", 0.3856, 0.5605, 0.4229], ["H", "2a", 0.4867, 0.7467, 0.3803], ["H", "2a", 0.4978, 0.6937, 0.1918], ["O", "2a", 0.256, 0.4841, 0.8907], ["O", "2a", 0.3832, 0.4886, 0.5697], ["O", "2a", 0.4634, 0.7273, 0.9587], ["N", "2a", 0.396, 0.4689, 0.7662], ["N", "2a", 0.4146, 0.6137, 0.3563], ["N", "2a", 0.4291, 0.5554, 0.1726], ["S", "2a", 0.3468, 0.6187, 0.8548]], "relaxed_in": "r²SCAN+rVV10", "starting_structure": "a measured one from the Crystallography Open Database"}, "values": {"mean_charges_e": {"C": 0.16, "H": 0.21, "O": -1.34, "N": -1.4, "S": 3.19}, "charges_of_unlike_sites_e": {"C1": -0.04, "C2": -0.03, "C3": -0.02, "C4": -0.02, "C5": -0.04, "C6": -0.03, "C7": 0.02, "C8": -0.01, "C9": -0.23, "C10": -0.04, "C11": -0.02, "C12": -0.03, "C13": 1.5, "C14": 1.3, "H1": 0.07, "H2": 0.07, "H3": 0.06, "H4": 0.06, "H5": 0.07, "H6": 0.06, "H7": 0.09, "H8": 0.07, "H9": 0.11, "H10": 0.5, "H11": 0.52, "H12": 0.51, "H13": 0.52, "O1": -1.39, "O2": -1.27, "O3": -1.37, "N1": -1.51, "N2": -1.36, "N3": -1.33}, "mean_basin_volumes_Å3": {"C": 10.5, "H": 5.3, "O": 17.4, "N": 15.8, "S": 5.5}}, "ground_state": {"method": "r²SCAN+rVV10", "program": "our DFT code", "energy_above_hull_meV_per_atom": 204, "magnetic_order": "none"}, "notes_on_the_results": {"notes": ["The remaining notes are on the crystal's structure and ground state.", "Its volume ends 6% smaller than in the measured structure from which it began. The calculation leaves out thermal and zero-point expansion."]}, "run_times": {"this_property": ["Our DFT code, r²SCAN+rVV10 single point with Bader charges (68 atoms, 64 k-points): 69 s on 16 vCPUs (Intel Xeon)."]}}